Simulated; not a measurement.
{"film": "NiAl", "face": "NiAl(100)", "precursor": "Ni(dmap)2", "co_reactants": ["AlH3(N(CH3)3)"], "abbreviations": {"Hdmap": "1-dimethylamino-2-propanol, C5H13NO", "dmap": "1-dimethylamino-2-propoxide, C5H12NO"}, "about": "A calculated cycle of thermal atomic layer deposition (ALD), in growth on one face of the film itself, so it says nothing of nucleation on another material. Its values are calculated, and use a measurement only where they say so. The precursor and the process may never have been tried, and volatility wasn't calculated. * marks an adsorbed species, (g) a gas and (s) a solid. Formulas show which atoms are joined, and no multiple bonds.", "caveat": "In rev-vdW-DF2's tests of this slab with Cl, CO and an adatom, a finer k-mesh than the energies' moved an energy of adsorption by up to 0.02 eV (1.4%), a wider cell (where the site was the same) by 0.007 eV (0.4%), and more held layers by 0.03 eV (1.9%), where the percentages are of those energies' mean size.", "series": ["Thermal ALD on NiAl(100) with AlH3(N(CH3)3), in which the metal's precursor changes", "Thermal ALD on NiAl(100) from Ni(dmap)2, in which the co-reactant changes", "Thermal ALD from Ni(dmap)2 and AlH3(N(CH3)3), in which the film or its face changes"], "conditions": "Ni(dmap)2 at 10 Pa for 2 s, then AlH3(N(CH3)3) at 100 Pa for 10 s, each followed by 5 s in vacuum.", "method": {"slab": "The slab was cut from the crystal at rev-vdW-DF2's lattice (a = 2.881 Å), and is 8.6 Å thick, with its lowest 57% of atoms held and Al outermost. In rev-vdW-DF2 its surface energy is 26% above that of the lowest face that was tried, (110), at chemical potentials midway between those of the film's equilibria with its two neighbouring solids.", "dft": "Plane-wave PAW DFT in our DFT code. Each adsorbed fragment and each step was calculated alone on a slab about 11 to 14 Å wide. Learned potentials proposed poses and paths, and rev-vdW-DF2 gave the structures and the adsorbates' harmonic vibrations. r²SCAN+rVV10, optB88-vdW and RPBE are single points on those. optB88-vdW is close kin to rev-vdW-DF2, so their agreement shows little. RPBE has no dispersion, and can leave a molecule unbound on those structures, which acts as a false barrier to its landing, so its kinetics means little for bulky precursors.", "network": "The steps were listed by rule: the loss of each ligand, the scissions of small fragments, chosen transfers of H and of ligands, and the ways to volatile products. A step outside that list may be faster. A metal complex or silane that any of our cycles doses is taken only in the pose in which it lands, even where a step makes it on the face. Some have a form that is lower by 0.2 to about 2 eV, so such a step can be far too slow. A larger ligand breaks down only by the one or two routes that a rough search with the learned potential PET-MAD found easiest, and takes H in one order. That choice matters: for one Ru precursor, adding other cycles' carbon fragments cut the growth 7 to 600 times, and the precursor's own deposition thousands of times. The co-reactant by itself runs on all this cycle's steps, which depend on the precursor's ligands, so its own deposit, and whether growth counts as self-limited, can differ greatly between cycles on one face.", "rates": "Harmonic transition-state theory, on the adsorbates' own modes less a saddle's lowest, with those under 50 cm⁻¹ raised to that, and ideal gases with their full entropy. There's no tunnelling, and equivalent paths count once. Diffusion and a molecule's landing in its adsorbed state are assumed to have no barrier. An atom joins or leaves a solid, with no barrier, as a bare adatom. On a flat face a lone one usually lies well above the solid, so the last ligand may leave more easily at a real step or island. A metal atom can also do so with one of the face's O, as at a kink, and in a further run with one halogen. Either can give etching, which may or may not be real. Where DFT's layers of a compound film's own elements, or of Al or Zn, gather into islands, atoms also pass straight between those and the solids, which can speed etching as well as growth, though a step's values are a lone adatom's. Other atoms first have to leave theirs.", "simulation": "Our own mean-field rate equations, with 15 sites a nm² and nothing fitted to measurements, ran from the clean face for up to 100 cycles. Residues can go on building up for thousands, so even a growth that isn't marked as still changing may later fall, or stop. By-products never return, one with a metal, Si or B but no C or H leaves no faster than its vapour pressure in that functional allows (where it isn't also a reactant, and the calculated solids and 100 Pa of O2 can make it up; RPBE's is often many powers of ten above the others', and can give false etching), and the face keeps its structure. In a cycle, residues stay on top and block the face, and a solid that their chemical potentials favour is only noted. The precursor was also run by itself, on the steps that all its cycles on this face share, and once more with its metal's carbides, nitrides, oxides and phosphides free to grow and one atomic layer of the film within reach. Any carbon of its own can also become graphite, with no barrier, in a third such run, and in no other. In those three its own O, and its N except on a nitride, are crowded as its other fragments are. No other solid has a surface of its own, so the model can miss the growth of an oxide that ends a real window. The cycles ended sooner only where they repeated exactly, or were very slow to integrate. Any others are marked as still changing if their deposit varied by over 5% plus 0.005 atoms a nm² in the last 30, unless they swing. A swing's mean can depend on the time steps. The metal and each calculated compound of the film's two elements can grow, with no barrier to nucleation or to mixing, though a bare metal atom reaches a compound only through its pure solid, and one atomic layer of the earlier film can react in each cycle, or in the whole of a reactant's run by itself. Many windows rest on that depth. Bare foreign adatoms that are under 1e-20 a site name no solid, unless the face also holds islands of them, or bare carbon chains.", "crowding": "A fragment's binding weakens as in DFT's layers of it, or of one with the same two or more atoms other than H, and steeply beyond the densest, which a small cell can make too sharp for a large ligand. Any other, and NH3, is raised by the layer's spreading pressure times its van der Waals footprint, and if it's volatile by at most its binding. Any attraction in DFT's layers is left out, unless single atoms gather into islands. A gas with a calculated vapour pressure counts as volatile above 1e-4 Pa, a sharp switch that can itself start or stop the growth. Only this cycle's own layers lend their curves, so another cycle on this face may crowd the same fragment differently. A molecule that may lie on top of the layer takes almost no room, so one that evaporates slowly can pile up past a layer. A metal complex's saddle is raised as its reactants are, and any other by the mean of its two sides. There are no hydrogen bonds between unlike species, so NH3 and H2O are hindered too much. In 5678 of our rev-vdW-DF2 calculations of a fragment or a saddle in a layer of another, made after this rule was chosen, the mean rise was 0.52 eV, and 0.80 eV by this rule, whose mean error was 0.50 eV (77% of the rises' mean size). 40% of those layers were of O, CO, Cl or F, and 75% on pure metals. A full layer can jam, since a step's products need their whole size in it, which can give a false lack of growth. Growth can be very sensitive to those sizes: making one residue 7% smaller cut one cycle's a hundredfold, and giving fragments that differ only in H their own sizes, in place of one, moved some onsets by over 200 K, in several functionals alike. The model also assumes that H crowds only H, that bare metal atoms crowd only each other, that a co-reactant's own O, N, halogen, Si, B, Al or Zn species crowd only each other (but for O beside a halide or oxide precursor), and that all the rest crowd each other. In DFT's layers those groups do crowd each other. The assumption stands in for a real layer's defects and for reactions on top of it, so the groups' amounts can add up to more than a real face holds. One further run has a single group. Where a layer was calculated in two cells, and its lone fragment binds more strongly in the wider one than in the narrower, that gain is left out, as is any smaller repulsion. Once off its Al, the alane's amine is crowded with the precursor's residues, on its own layer's curve, but is raised by at most its binding."}, "checks_against_measurements": ["This model missed our pass mark against published processes (70% of each outcome right, and temperatures within 50 K, better than guessing their median and 75% in order). So did an earlier version, whose cases guided its changes. It ran at its own doses, on flat faces, and is fitted to no case, but wasn't built blind to any. Growth counted, self-limited or not, at any temperature that the paper tried, unless one foreign solid stayed favoured. The figures are rev-vdW-DF2's. Its new cases are too few for a pass. Of 6 processes that grew the metal, it grew it in 3, but all of those are just old cases with one more dose. In 6 that grew an oxide or a nitride, it grew no metal, but nothing else either. For 7 precursors, its temperatures of decomposition were a mean 219 K from the published ones (42% of the absolute temperature; +162 K with its sign), or 120 K (23%; +40 K) if their carbon can become graphite, against 85 K for guessing their median. Many of the published ones are only upper bounds, and one is disputed. On the old cases, which are no test of the changes, it grew the metal in 19 of the 24 that did (RPBE in 4, and rev-vdW-DF2 in 2 if every adsorbate crowds every other), and wrongly in 3 of the 11 that didn't. It was off by 78 K (16%; +58 K) in 18 lowest reported temperatures of growth, against 47 K for guessing, and by 267 K (50%; +255 K) in 8 of decomposition, or 126 K (24%; +37 K) with graphite, against 86 K. Temperatures outside 50 to 650 °C count as those ends, and without graphite 9 of the 15 precursors didn't decompose below 650 °C. Most of the processes that grew the metal burn the ligands of Ru, Rh or Ir, and none confirms the model's growth from a chloride, or of a silicide or an aluminide.", "The model also missed our pass mark on published processes for Co, Cu, Ni, Pt, W and four nitrides, with no silicide or aluminide among them. They were listed beforehand, but the model was then changed after runs on closely related cycles, and a few weren't calculated. In rev-vdW-DF2 it grew the metal in 13 of 15 that did (7 if every adsorbate crowds every other, and 4 in RPBE), though two of those were only a Cu precursor's own decomposition. The count stayed at 13 until more of nitrogen's steps were added, which made it 14, but that came after these results had been seen, so the gain is no test. It grew the metal in just 2 of 12 more that had been set aside as poorer tests. It grew a conducting nitride in 2 of 10 that did, and only from 450 °C. Of 28 that gave an oxide, another nitride or nothing, it wrongly grew the conductor in 11 (4 with that crowding), and nothing in 14. With O₂ or O₃ as the only co-reactant, all 12 processes of Co, Cu, Ni and W really gave oxides, but it gave the metal in 7. It was off by a mean 122 K (23% of the absolute temperature; +89 K with its sign) in 11 lowest reported temperatures of growth, most of all on the nitrides, against 79 K for guessing their median. In 11 temperatures of decomposition, many only bounds and none on Cu or Ni, it was off by 264 K (51%; +264 K), or 135 K (26%; +84 K) with graphite, against 66 K. Those figures count as 650 °C the 2 that didn't grow below that, and the 7 that didn't decompose (1 with graphite).", "Against the tabulated enthalpies of 26 whole reactions of 12 precursors (halides, carbonyls and RuO₄), for each molecule of precursor, the mean absolute error was 1.57 eV (47% of the mean size) in rev-vdW-DF2, 1.59 (47%) in r²SCAN+rVV10, 1.94 (57%) in optB88-vdW and 1.76 (52%) in RPBE. Every one was too far uphill in every method, so the methods' spread doesn't show this error. VASP repeated three of them in all but RPBE, and was a further 0.05 to 0.36 eV uphill (2% to 13% of the error). In rev-vdW-DF2, 93 differences between them of over 0.3 eV (5.1 on average) were 15% off, and 95% had the right sign. So rev-vdW-DF2 missed our pass mark (0.5 eV and 15%). For 3 that burn two precursors' ligands, the mean absolute error was 5.53 eV (8.9% of the mean size) in rev-vdW-DF2, 4.46 (7.1%) in r²SCAN+rVV10, 5.67 (9.1%) in optB88-vdW and 4.88 (7.8%) in RPBE. So rev-vdW-DF2 missed our pass mark (the same).", "Against 15 barriers of small molecules on Ru, Rh, Ir and NiAl, derived from measurements (three are those of functionals that match molecular beams, one of them RPBE), the mean absolute error was 0.41 eV (46% of the mean size) in rev-vdW-DF2, 0.50 (55%) in r²SCAN+rVV10, 0.35 (39%) in optB88-vdW and 0.16 (18%) in RPBE. On average rev-vdW-DF2 put the 7 from the gas 0.56 eV (77%) too low, the 5 splittings on the surface 0.29 eV (31%) too low and the 3 recombinations 0.28 eV (22%) too high. In rev-vdW-DF2, 29 differences between them of over 0.2 eV (0.87 on average) were 58% off, and 86% had the right sign. So rev-vdW-DF2 missed our pass mark (0.2 eV and 25%, with differences under 50% off and 85% right in sign). RPBE met it. Trends between faces are barely tested. No measured case had a halogen, a precursor or a large ligand, or was on Mo or a silicide.", "Against 9 binding energies of H, O and small molecules on Ru, Rh and Ir, derived from measurements, the mean absolute error was 0.33 eV (29% of the mean size) in rev-vdW-DF2, 0.49 (43%) in r²SCAN+rVV10, 0.33 (29%) in optB88-vdW and 0.29 (25%) in RPBE. In rev-vdW-DF2, all of them were too strong. RPBE's error is mostly that of NH₃ and two alkanes, which it binds too weakly or not at all. In rev-vdW-DF2, 7 differences between them of over 0.2 eV (0.61 on average) were 25% off, and 100% had the right sign. So rev-vdW-DF2 missed our pass mark (0.2 eV and 25%, with differences under 50% off and 85% right in sign). Trends between faces are barely tested. No measured case had a halogen, a precursor or a large ligand, or was on Mo or a compound."], "this_network": {"fragments": 83, "steps": {"with a saddle": 121, "with no saddle on their lowest proposed path": 1, "with an estimated top": 6, "left out for want of a value": 2}, "layers": 20, "left_out": ["Ni(dmap)* + H* → Ni* + Hdmap*", "Ni(dmap)2* + H* → Ni(dmap)* + Hdmap*"]}, "how_steps_are_given": "Each functional's list is the reaction energy and the barrier (electronic, in eV), and log10 of the rate constant per second at 200, 300 and 400 °C. All are for the bare face, and count from reactants that lie apart, so crowding changes them. A rate is the constant times each reactant's coverage, and a landing's is for one site at its dose's pressure. The bonds and the prefactor are rev-vdW-DF2's, and the prefactor goes with the electronic barrier at 300 °C. The lists of fastest steps rank only scissions, chosen transfers and desorption, and not additions or most other reverse steps, which may be faster.", "cycle": {"simulation": "rev-vdW-DF2's at 50 °C", "outcome": "unlimited growth, with solid Al2O3 favoured; the co-reactant by itself, from the clean face, goes on depositing its own metal", "its last cycle's balance for each Ni atom, to two figures, without traces but with side reactions, which an endless supply of gas can make huge": "Ni(dmap)2(g) + 0.92 AlH3(N(CH3)3)(g) → 0.0078 Ni5Al3(s) + 0.89 NiAl(s) + 0.066 Ni(s) + 2 CH3N(CH3)CH2C(CH3)O(g) + 0.92 N(CH3)3(g) + 2.4 H2(g)", "doubt": "For its gases to leave at 50 °C, the model's crowding has to weaken their binding: CH3N(CH3)CH2C(CH3)O's by at least 1.9 eV. On a real face they may stay, or react in another way.", "route": "One closed route along that cycle's net flows, for one unit of NiAl. Others run beside it, so its net reaction needn't be the balance.", "net": {"reaction": "Ni(dmap)2(g) + AlH3(N(CH3)3)(g) → NiAl(s) + 2 CH3N(CH3)CH2C(CH3)O(g) + N(CH3)3(g) + 5/2 H2(g)", "electronic energy, and free energy at 200, 300 and 400 °C with each gas at 1 bar, in eV": {"rev-vdW-DF2": [-0.27, -3.4, -3.97, -4.55], "r²SCAN+rVV10": [0.09, -3.04, -3.61, -4.19], "optB88-vdW": [0.04, -3.09, -3.66, -4.24], "RPBE": [-1.31, -4.44, -5.01, -5.59]}, "agreement": "The functionals agree on the sign at 300 °C, where they differ by up to 1.40 eV, or 34% of its mean size.", "by_other_methods": {"about": "Enthalpy at 298 K, partly from measurement. The gases and the solid's free atoms are in each method, in Gaussians, with rev-vdW-DF2's vibrations. The atoms condense by their elements' measured enthalpies of sublimation (CRC Handbook, 2000), and a compound forms from its elements in rev-vdW-DF2. It has no spin–orbit coupling, whose lowering of a heavy atom would put deposition further downhill. No rate or simulation uses it. Against the tabulated enthalpies of 12 reductions of gaseous halides and oxides by H₂, the mean absolute error was 0.46 eV (20% of the mean size) in ωB97M-V, 0.55 (23%) in ωB97M(2) and 0.35 (15%) in CCSD(T). So ωB97M-V missed our pass mark (0.5 eV and 15%). On the 26 reactions by which the slabs' methods were checked, the mean absolute error was 0.72 eV (21% of the mean size) in ωB97M-V, 0.85 (25%) in ωB97M(2) and 0.32 (9.4%) in CCSD(T). On the 3 that burn ligands, the mean absolute error was 1.68 eV (2.7% of the mean size) in ωB97M-V, 1.68 (2.7%) in ωB97M(2) and 0.32 (2.1%) in CCSD(T) (on the 1 that gave a value). No scored case had Rh or Ir. The double hybrid ωB97M(2) can break down on Ni and Co complexes: it gives 4.0 eV for Ni(CO)4 → Ni + 4 CO, over twice CCSD(T)'s 1.9. No scored case had Co.", "enthalpy_at_25_°C_eV": {"CCSD(T)": 0.26, "ωB97M-V": -0.48, "ωB97M(2)": 0.5}}}, "doses": [{"dose": "Ni(dmap)2", "sum": "Ni(dmap)2(g) → Ni(s) + 2 CH3N(CH3)CH2C(CH3)O(g) + H2(g)", "steps": [{"step": "Ni(dmap)2(g) → Ni(dmap)2*", "rev-vdW-DF2": [-5.77, 0.0, 3.7, 3.7, 3.6], "r²SCAN+rVV10": [-5.92, 0.0, 3.7, 3.7, 3.6], "optB88-vdW": [-5.98, 0.0, 3.7, 3.7, 3.6], "RPBE": [-3.58, 0.0, 3.7, 3.7, 3.6]}, {"step": "Ni(dmap)2* → Ni(dmap)* + dmap*", "rev-vdW-DF2": [-0.78, 0.18, 11.1, 11.4, 11.6], "r²SCAN+rVV10": [-0.75, 0.26, 10.2, 10.7, 11.0], "optB88-vdW": [-0.75, 0.17, 11.1, 11.4, 11.6], "RPBE": [-0.98, 0.11, 11.8, 12.0, 12.1], "bonds_at_the_saddle": "Ni–O 3.02 Å", "log10_prefactor": 12.9}, {"step": "Ni(dmap)* → Ni* + dmap*", "rev-vdW-DF2": [0.17, 0.67, 6.5, 7.6, 8.5], "r²SCAN+rVV10": [0.3, 0.75, 5.6, 7.0, 7.9], "optB88-vdW": [0.14, 0.62, 6.9, 8.1, 8.8], "RPBE": [0.19, 0.61, 7.0, 8.1, 8.9], "bonds_at_the_saddle": "Ni–N 2.76 Å", "log10_prefactor": 13.5}, {"step": "dmap* → CH3N(CH3)CH2C(CH3)O* + H*", "times": "2", "rev-vdW-DF2": [-0.3, 0.93, 5.2, 6.6, 7.6], "r²SCAN+rVV10": [-0.31, 1.0, 4.4, 6.0, 7.1], "optB88-vdW": [-0.35, 0.93, 5.1, 6.5, 7.5], "RPBE": [-0.16, 0.95, 5.0, 6.4, 7.4], "bonds_at_the_saddle": "C–H 2.03 Å", "log10_prefactor": 14.7}, {"step": "CH3N(CH3)CH2C(CH3)O* → CH3N(CH3)CH2C(CH3)O(g)", "times": "2", "rev-vdW-DF2": [3.38, 3.38, -14.8, -8.6, -4.4], "r²SCAN+rVV10": [3.63, 3.63, -17.5, -10.9, -6.3], "optB88-vdW": [3.51, 3.51, -16.2, -9.8, -5.4], "RPBE": [1.82, 1.82, 1.8, 5.0, 7.3], "log10_prefactor": 21.1}, {"step": "2 H* → H2*", "rev-vdW-DF2": [1.0, 1.2, 0.7, 2.9, 4.5], "r²SCAN+rVV10": [1.13, 1.35, -0.9, 1.6, 3.4], "optB88-vdW": [1.07, 1.28, -0.2, 2.2, 3.9], "RPBE": [0.84, 1.16, 1.1, 3.3, 4.8], "bonds_at_the_saddle": "H–H 0.83 Å", "log10_prefactor": 13.5}, {"step": "H2* → H2(g)", "rev-vdW-DF2": [0.04, 0.04, 11.3, 11.2, 11.1], "r²SCAN+rVV10": [0.03, 0.03, 11.4, 11.3, 11.2], "optB88-vdW": [0.05, 0.05, 11.2, 11.1, 11.0], "RPBE": [0.0, 0.0, 11.7, 11.5, 11.4], "log10_prefactor": 11.5}, {"step": "Ni* → Ni(s)", "reaction_energy_eV": {"rev-vdW-DF2": 0.21, "r²SCAN+rVV10": -0.05, "optB88-vdW": 0.28, "RPBE": 0.38}}]}, {"dose": "AlH3(N(CH3)3)", "sum": "Ni(s) + AlH3(N(CH3)3)(g) → NiAl(s) + N(CH3)3(g) + 3/2 H2(g)", "steps": [{"step": "AlH3(N(CH3)3)(g) → AlH3(N(CH3)3)*", "rev-vdW-DF2": [-2.79, 0.0, 4.9, 4.9, 4.9], "r²SCAN+rVV10": [-3.17, 0.0, 4.9, 4.9, 4.9], "optB88-vdW": [-2.75, 0.0, 4.9, 4.9, 4.9], "RPBE": [-1.94, 0.0, 4.9, 4.9, 4.9]}, {"step": "AlH3(N(CH3)3)* → AlH3* + N(CH3)3*", "rev-vdW-DF2": [0.12, 1.04, 3.9, 5.7, 7.0], "r²SCAN+rVV10": [0.23, 1.27, 1.5, 3.7, 5.3], "optB88-vdW": [0.12, 1.02, 4.1, 5.9, 7.1], "RPBE": [0.3, 0.79, 6.5, 7.9, 8.8], "bonds_at_the_saddle": "Al–N 3.63 Å", "log10_prefactor": 14.9}, {"step": "N(CH3)3* → N(CH3)3(g)", "rev-vdW-DF2": [1.19, 1.19, 5.3, 7.2, 8.6], "r²SCAN+rVV10": [1.28, 1.28, 4.3, 6.4, 7.9], "optB88-vdW": [1.25, 1.25, 4.6, 6.7, 8.2], "RPBE": [0.35, 0.35, 13.0, 13.1, 13.1], "log10_prefactor": 17.7}, {"step": "AlH3* → AlH2* + H*", "rev-vdW-DF2": [-0.01, 0.4, 9.6, 10.3, 10.8], "r²SCAN+rVV10": [0.04, 0.5, 8.5, 9.4, 10.1], "optB88-vdW": [-0.06, 0.4, 9.6, 10.3, 10.8], "RPBE": [-0.16, 0.39, 9.7, 10.4, 10.9], "bonds_at_the_saddle": "Al–H 2.92 Å", "log10_prefactor": 13.8}, {"step": "AlH2* → AlH* + H*", "rev-vdW-DF2": [-0.29, 0.29, 9.9, 10.4, 10.7], "r²SCAN+rVV10": [-0.25, 0.37, 9.1, 9.7, 10.2], "optB88-vdW": [-0.33, 0.31, 9.7, 10.2, 10.6], "RPBE": [-0.35, 0.41, 8.6, 9.3, 9.8], "bonds_at_the_saddle": "Al–H 2.90 Å", "log10_prefactor": 13.0}, {"step": "AlH* → Al* + H*", "rev-vdW-DF2": [-0.28, 0.42, 8.7, 9.4, 10.0], "r²SCAN+rVV10": [-0.34, 0.47, 8.2, 9.1, 9.7], "optB88-vdW": [-0.27, 0.46, 8.3, 9.1, 9.7], "RPBE": [-0.15, 0.58, 7.0, 8.1, 8.8], "bonds_at_the_saddle": "Al–H 2.79 Å", "log10_prefactor": 13.2}, {"step": "Ni(s) + Al* → NiAl(s)", "reaction_energy_eV": {"rev-vdW-DF2": -0.79, "r²SCAN+rVV10": -0.84, "optB88-vdW": -0.71, "RPBE": -0.78}}, {"step": "2 H* → H2*", "times": "3/2", "values": "as above"}, {"step": "H2* → H2(g)", "times": "3/2", "values": "as above"}]}]}, "competing_reactions": {"fastest_steps_of_each_reactant_and_ligand": {"Ni(dmap)2*": [{"step": "Ni(dmap)2* → Ni(dmap)* + dmap*", "values": "as above"}, {"step": "Ni(dmap)2* → Ni(CH3N(CH3)CH2C(CH3)O)(dmap)* + H*", "rev-vdW-DF2": [0.04, 1.18, 2.6, 4.5, 5.8], "r²SCAN+rVV10": [0.02, 0.89, 5.7, 7.0, 8.0], "optB88-vdW": [-0.01, 1.17, 2.7, 4.6, 5.9], "RPBE": [0.24, 1.29, 1.5, 3.5, 5.0], "bonds_at_the_saddle": "C–H 1.96 Å", "log10_prefactor": 14.9}, {"step": "Ni(dmap)2* → Ni(dmap)2(g)", "rev-vdW-DF2": [5.77, 5.77, -42.0, -31.5, -24.1], "r²SCAN+rVV10": [5.92, 5.92, -43.6, -32.8, -25.2], "optB88-vdW": [5.98, 5.98, -44.3, -33.4, -25.7], "RPBE": [3.58, 3.58, -18.7, -12.2, -7.6], "log10_prefactor": 19.3}], "AlH3(N(CH3)3)*": [{"step": "AlH3(N(CH3)3)* → AlH2(N(CH3)3)* + H*", "rev-vdW-DF2": [0.07, 0.52, 8.4, 9.3, 9.9], "r²SCAN+rVV10": [0.14, 0.6, 7.5, 8.5, 9.3], "optB88-vdW": [0.06, 0.53, 8.3, 9.2, 9.8], "RPBE": [0.02, 0.51, 8.5, 9.4, 10.0], "bonds_at_the_saddle": "Al–H 2.87 Å", "log10_prefactor": 13.8}, {"step": "AlH3(N(CH3)3)* → AlH3* + N(CH3)3*", "values": "as above"}, {"step": "AlH3(N(CH3)3)* → AlH3(N(CH3)3)(g)", "rev-vdW-DF2": [2.79, 2.79, -11.0, -6.0, -2.5], "r²SCAN+rVV10": [3.17, 3.17, -15.0, -9.3, -5.3], "optB88-vdW": [2.75, 2.75, -10.6, -5.7, -2.2], "RPBE": [1.94, 1.94, -1.9, 1.5, 3.9], "log10_prefactor": 18.6}], "dmap*": [{"step": "dmap* → CH3N(CH3)CH2C(CH3)O* + H*", "values": "as above"}], "N(CH3)3*": [{"step": "N(CH3)3* → N(CH3)3(g)", "values": "as above"}, {"step": "N(CH3)3* → CH3N(CH2)CH3* + H*", "rev-vdW-DF2": [-0.71, 1.11, 2.6, 4.4, 5.6], "r²SCAN+rVV10": [-0.79, 1.12, 2.5, 4.3, 5.5], "optB88-vdW": [-0.77, 1.17, 2.0, 3.8, 5.1], "RPBE": [-0.56, 1.29, 0.7, 2.8, 4.2], "bonds_at_the_saddle": "C–H 1.49 Å", "log10_prefactor": 14.1}]}, "the_precursor_alone": {"about": "One dose and purge of the precursor on the clean face at 400 °C, in rev-vdW-DF2's simulation.", "gases_given_off_less_taken_up_per_nm2": {"CH3N(CH3)CH2C(CH3)O(g)": 250000, "H2(g)": 120000, "Ni(dmap)2(g)": -120000, "CH3CCH(g)": 11, "CH3NCH2(g)": 10, "HCN(g)": 0.85, "Hdmap(g)": 0.76}, "left_on_each_nm2": {"Ni*": 12, "O*": 11, "Al(dmap)*": 1.2, "C*": 0.2}, "one_of_its_routes": "Ni(dmap)2(g) → Ni(s) + 2 CH3N(CH3)CH2C(CH3)O(g) + H2(g)", "steps": [{"step": "Ni(dmap)2(g) → Ni(dmap)2*", "values": "as above"}, {"step": "Ni(dmap)2* → Ni(dmap)* + dmap*", "values": "as above"}, {"step": "Ni(dmap)* → Ni* + dmap*", "values": "as above"}, {"step": "dmap* → CH3N(CH3)CH2C(CH3)O* + H*", "times": "2", "values": "as above"}, {"step": "CH3N(CH3)CH2C(CH3)O* → CH3N(CH3)CH2C(CH3)O(g)", "times": "2", "values": "as above"}, {"step": "2 H* → H2*", "values": "as above"}, {"step": "H2* → H2(g)", "values": "as above"}, {"step": "Ni* → Ni(s)", "values": "as above"}]}, "by_thermodynamics": {"about": "Each reactant's most favourable overall reaction by itself or with the film, whatever its rate, among the calculated solids and this network's gases, by rev-vdW-DF2's free energy at 300 °C.", "Ni(dmap)2": {"reaction": "59/6 NiAl(s) + Ni(dmap)2(g) → 13/6 Ni5Al3(s) + 2/3 Al2O3(s) + 2 AlN(s) + 4 C(s) + 6 CH4(g)", "electronic energy, and free energy at 200, 300 and 400 °C with each gas at 1 bar, in eV": {"rev-vdW-DF2": [-13.18, -16.65, -17.25, -17.84], "r²SCAN+rVV10": [-13.57, -17.03, -17.64, -18.23], "optB88-vdW": [-14.14, -17.61, -18.21, -18.8], "RPBE": [-12.12, -15.58, -16.19, -16.78]}, "agreement": "The functionals agree on the sign at 300 °C, where they differ by up to 2.02 eV, or 12% of its mean size."}, "AlH3(N(CH3)3)": {"reaction": "AlH3(N(CH3)3)(g) → AlN(s) + 3 CH4(g)", "electronic energy, and free energy at 200, 300 and 400 °C with each gas at 1 bar, in eV": {"rev-vdW-DF2": [-4.87, -5.97, -6.21, -6.44], "r²SCAN+rVV10": [-5.29, -6.39, -6.63, -6.86], "optB88-vdW": [-4.94, -6.04, -6.27, -6.5], "RPBE": [-4.98, -6.09, -6.32, -6.55]}, "agreement": "The functionals agree on the sign at 300 °C, where they differ by up to 0.42 eV, or 7% of its mean size."}}, "decomposition_in_the_gas": {"method": "Single points in Gaussian bases in our DFT code, on PBE0-D3(BJ) structures, for the single steps that a search with the learned potential OrbMol-v2 found likeliest. Saddles have transition-state theory's rates, and bonds that break without one a ceiling, from rejoining at every collision. The rates are for 10 Pa of the vapour in 100 Pa of N2, and are forward ones alone, so less is lost where the products rejoin. Surfaces, chains and routes of several steps aren't counted, and can be far faster. Against 5 measured rates of silanes' and aluminium alkyls' eliminations at high pressure, the rates were off by a mean factor of 18.1 in ωB97M-V, 19.8 in PBE0-D3(BJ) and 86.0 in r²SCAN-D4. As free-energy barriers, in ωB97M-V, 8 differences between them of over 0.2 eV (0.68 on average) were 29% off, and 100% had the right sign. So ωB97M-V missed our pass mark (tenfold, with differences under 50% off and 85% right in sign). No transition metal's rate was checked, nor the slowing at low pressure. These rates aren't in the simulation.", "Ni(dmap)2": {"fastest_at_400_°C": "Ni(dmap)2 → NiH(dmap) + CH3N(CH3)CH2C(CH3)O", "doubts": ["Some of these results are doubtful; see the notes after them."], "log10 of the calculated channels' forward rate per second at 200, 300 and 400 °C": {"ωB97M-V": [-4.7, -1.4, 0.9], "PBE0-D3(BJ)": [-3.3, -0.3, 1.9], "r²SCAN-D4": [-3.3, 0.2, 2.5], "ωB97M(2)": [-8.7, -3.2, 0.1], "CCSD(T)": [-6.8, -1.6, 0.8]}, "notes_on_the_results": {"doubts": ["The total lacks Ni(dmap)2 → Ni(dmap)(CH3) + CH3N(CH3)CH2CHO, which has no rate but may be faster.", "The fastest channel, Ni(dmap)2 → NiH(dmap) + CH3N(CH3)CH2C(CH3)O, needs a change of spin, so its real rate may be lower by many powers of ten.", "ωB97M-V's energy of Ni(dmap)2 → NiH(dmap) + CH3N(CH3)CH2C(CH3)O is 44 kJ/mol below CCSD(T)'s 293 (both electronic), so the main value is unsure.", "The energy of Ni(dmap)2 → NiH(dmap) + CH3N(CH3)CH2C(CH3)O by ωB97M(2) lies 49 kJ/mol outside the other functionals' 243 to 262 (all electronic). Either side may be wrong."]}}, "AlH3(N(CH3)3)": {"fastest_at_400_°C": "AlH3(N(CH3)3) → AlH3 + N(CH3)3", "log10 of a ceiling on the calculated channels' forward rate per second at 200, 300 and 400 °C": {"ωB97M-V": [2.3, 4.2, 5.3], "PBE0-D3(BJ)": [2.3, 4.2, 5.3], "r²SCAN-D4": [2.0, 4.1, 5.2], "ωB97M(2)": [2.2, 4.2, 5.3], "CCSD(T)": [2.1, 4.1, 5.3]}}}}, "simulated_growth": {"about": "Simulated every 25 °C. Growth is the metal's atoms a nm² in the last cycle, and counts from 0.15. It's unlimited, as in chemical vapour deposition, if it's over 30 or if a dose of the precursor by itself still deposits over a quarter as much after 200 to 1,900 s of it, on the shared steps, which lack any traps or routes that this cycle's add. That deposit may then still be changing, by tenfold or more. What one reactant deposits otherwise is named at about that share, and etching is a net loss of the metal. Such rates assume an endless supply of gas. Self-limited growth needn't be saturated, since the cycle may clear the residues that stop a reactant by itself. A window is where growth is self-limited, the metal's share of the deposit is within 9 at.% of the film's, the precursor doesn't go on depositing with its residues, and no foreign solid is named. One is named only if it's favoured at the end of every dose (in unlimited growth, of the precursor's), among the elements and the incomplete set of compounds, nearly all binary, that were calculated. The face also has to hold over one atom a nm² of each of its foreign elements, even if only in whole ligands, so a solid may be favoured within a window too. Of several, the one that gains most for each of its atoms is named, though another may be more stable. Where the cycles swing, and no solid passes that test in all of them, one that passes it in over half of them is named. All four functionals put every checked deposition from a halide, a carbonyl or RuO4 too far uphill, by about half of its enthalpy's mean size, so a lack of growth, or etching, may be false even where they agree.", "doubt": "Any metal from the precursor by itself grows at this compound face's rates, though it would soon cover the face, so such growth may be false. As the precursor lands, a ligand already lets go of much of its hold on the metal, so its binding includes that, and its first barriers aren't those of the whole molecule. Whether a search finds such a form is partly chance, and can make similar precursors' binding differ by over 2 eV. The precursor's carbon has no sink in the model's main runs, so any that stays shuts the face, and limits the growth by assumption. A lack of deposition by the precursor alone, or a window's upper end, is therefore no sign that it's stable. In the other limit, if its carbon can also become graphite with no barrier, which may be too easy, the precursor alone first goes on depositing at 50 °C in rev-vdW-DF2. Only bare C atoms and chains become graphite, so any other fragments can jam the face, and delay that by over 100 K. In rev-vdW-DF2 at 175 and 375 to 400 °C a dose converts or removes nearly all of the main solid in the one layer within reach, so with a deeper reach it might go on. Near or below the simulated amounts of O*, DFT's layers rebuild the face or react, so their saturation is unsure, and a real face may go on reacting.", "rev-vdW-DF2": {"outcomes": {"50 °C": "unlimited growth, with solid Al2O3 favoured; the co-reactant by itself, from the clean face, goes on depositing its own metal", "75 °C": "unlimited growth, off the film's composition, with solid Al2O3 favoured; the co-reactant by itself, from the clean face, goes on depositing its own metal", "100 to 150 °C": "unlimited growth, off the film's composition, with solid C favoured; the co-reactant by itself, from the clean face, goes on depositing its own metal", "175 °C": "unlimited growth, off the film's composition, with solid C favoured; a dose converts or removes nearly all of the main solid within reach, so the amounts may depend on that assumed depth; the co-reactant by itself, from the clean face, goes on depositing its own metal", "200 °C": "unlimited growth, off the film's composition, with solid C favoured; the co-reactant by itself, from the clean face, goes on depositing its own metal", "225 to 300 °C": "unlimited growth, off the film's composition, with solid C favoured", "325 °C": "unlimited growth, off the film's composition, with solid Al2O3 favoured", "350 °C": "unlimited growth, off the film's composition, with solid Al2O3 favoured; the co-reactant by itself, from the clean face, goes on depositing its own metal", "375 to 475 °C": "unlimited growth, off the film's composition, with solid Al2O3 favoured; a dose converts or removes nearly all of the main solid within reach, so the amounts may depend on that assumed depth; the co-reactant by itself, from the clean face, goes on depositing its own metal", "500 to 650 °C": "unlimited growth, off the film's composition, with solid C favoured; a dose converts or removes nearly all of the main solid within reach, so the amounts may depend on that assumed depth; the co-reactant by itself, from the clean face, goes on depositing its own metal"}, "°C": [100, 150, 200, 250, 300, 350, 400], "Ni in a cycle": [46, 240, 2100, 11000, 44000, 100000, 120000], "Al in a cycle": [630, 20000, 320000, 2800000, 10000000, 11000000, 11000000], "Ni from the precursor alone, with no sink for its carbon": [210, 240, 2000, 12000, 70000, 100000, 18000], "Ni from the precursor alone, if its residues can form solids, and its carbon graphite, with no barrier": [210, 240, 2000, 12000, 70000, 100000, 18000], "atoms from AlH3(N(CH3)3) alone, in one dose after a long exposure of the clean face": [640, 20000, 70000, 0, 0.014, 58000, 310000], "still_changing_in_the_last_cycle": "100 to 125 and 200 °C", "C left in broken ligands by its first dose": [0.1, 6.2, 9.6, 8.3, 7.2, 3.3, 0.29]}, "r²SCAN+rVV10": {"outcomes": {"50 to 75 °C": "unlimited growth, off the film's composition, with solid Al2O3 favoured", "100 °C": "unlimited growth, off the film's composition, with solid C favoured", "125 to 150 °C": "unlimited growth, with solid C favoured; the co-reactant by itself, from the clean face, goes on depositing its own metal", "175 °C": "unlimited growth, off the film's composition, with solid C favoured; a dose converts or removes nearly all of the main solid within reach, so the amounts may depend on that assumed depth; the co-reactant by itself, from the clean face, goes on depositing its own metal", "200 to 250 °C": "unlimited growth, off the film's composition, with solid C favoured; the co-reactant by itself, from the clean face, goes on depositing its own metal", "275 to 300 °C": "unlimited growth, off the film's composition, with solid C favoured", "325 to 350 °C": "unlimited growth, off the film's composition, with solid Al2O3 favoured", "375 to 400 °C": "unlimited growth, off the film's composition, with solid Al2O3 favoured; a dose converts or removes nearly all of the main solid within reach, so the amounts may depend on that assumed depth", "425 to 650 °C": "unlimited growth, off the film's composition, with solid Al2O3 favoured; a dose converts or removes nearly all of the main solid within reach, so the amounts may depend on that assumed depth; the co-reactant by itself, from the clean face, goes on depositing its own metal"}, "°C": [100, 150, 200, 250, 300, 350, 400], "Ni in a cycle": [11, 31, 200, 4300, 22000, 32000, 100000], "Al in a cycle": [0.92, 45, 1400, 23000, 230000, 1600000, 8300000], "Ni from the precursor alone, with no sink for its carbon": [13, 28, 190, 4500, 50000, 31000, 9600], "Ni from the precursor alone, if its residues can form solids, and its carbon graphite, with no barrier": [13, 28, 190, 4500, 50000, 31000, 9600], "atoms from AlH3(N(CH3)3) alone, in one dose after a long exposure of the clean face": [0.88, 48, 1300, 6300, 0, 3400, 20000], "still_changing_in_the_last_cycle": "125 to 175 and 225 to 350 °C", "C left in broken ligands by its first dose": [0.046, 3.1, 9.4, 8.6, 7.8, 4.7, 0.021]}, "optB88-vdW": {"outcomes": {"50 to 75 °C": "unlimited growth, off the film's composition, with solid Al2O3 favoured; a dose converts or removes nearly all of the main solid within reach, so the amounts may depend on that assumed depth; the co-reactant by itself, from the clean face, goes on depositing its own metal", "100 to 200 °C": "unlimited growth, off the film's composition, with solid C favoured; a dose converts or removes nearly all of the main solid within reach, so the amounts may depend on that assumed depth; the co-reactant by itself, from the clean face, goes on depositing its own metal", "225 to 275 °C": "unlimited growth, off the film's composition, with solid C favoured", "300 °C": "unlimited growth, off the film's composition, with solid C favoured; the co-reactant by itself, from the clean face, goes on depositing its own metal", "325 °C": "unlimited growth, off the film's composition, with solid Al2O3 favoured; the co-reactant by itself, from the clean face, goes on depositing its own metal", "350 to 475 °C": "unlimited growth, off the film's composition, with solid Al2O3 favoured; a dose converts or removes nearly all of the main solid within reach, so the amounts may depend on that assumed depth; the co-reactant by itself, from the clean face, goes on depositing its own metal", "500 to 650 °C": "unlimited growth, off the film's composition, with solid C favoured; a dose converts or removes nearly all of the main solid within reach, so the amounts may depend on that assumed depth; the co-reactant by itself, from the clean face, goes on depositing its own metal"}, "°C": [100, 150, 200, 250, 300, 350, 400], "Ni in a cycle": [29, 97, 1600, 6300, 29000, 69000, 41000], "Al in a cycle": [1200, 29000, 280000, 840000, 2500000, 6900000, 10000000], "Ni from the precursor alone, with no sink for its carbon": [23, 82, 900, 6600, 30000, 31000, 8000], "Ni from the precursor alone, if its residues can form solids, and its carbon graphite, with no barrier": [23, 82, 900, 6500, 30000, 31000, 8000], "atoms from AlH3(N(CH3)3) alone, in one dose after a long exposure of the clean face": [1200, 29000, 230000, 0, 14000, 30000, 150000], "still_changing_in_the_last_cycle": "200 to 250 and 350 to 400 °C", "C left in broken ligands by its first dose": [2.1, 11, 9.6, 9.1, 3.8, 0.44, 0.46]}, "RPBE": {"outcomes": {"50 to 150 °C": "the cycles deposit an excess of the co-reactant's metal, off the film's composition, with solid Al2O3 favoured; a dose converts or removes nearly all of the main solid within reach, so the amounts may depend on that assumed depth; the co-reactant by itself, from the clean face, goes on depositing its own metal", "175 to 250 °C": "unlimited growth, off the film's composition, with solid C favoured; a dose converts or removes nearly all of the main solid within reach, so the amounts may depend on that assumed depth; the co-reactant by itself, from the clean face, goes on depositing its own metal", "275 to 350 °C": "unlimited growth, off the film's composition, with solid C favoured; the co-reactant by itself, from the clean face, goes on depositing its own metal; the precursor by itself deposits more if its residues can form Ni3C (which is unstable to its elements at 300 °C, and so stands for an impure film)", "375 to 400 °C": "unlimited growth, off the film's composition; the co-reactant by itself, from the clean face, goes on depositing its own metal; the precursor by itself deposits more if its residues can form Ni3C (which is unstable to its elements at 300 °C, and so stands for an impure film)", "425 to 650 °C": "unlimited growth, off the film's composition; a dose converts or removes nearly all of the main solid within reach, so the amounts may depend on that assumed depth; the co-reactant by itself, from the clean face, goes on depositing its own metal"}, "°C": [100, 150, 200, 250, 300, 350, 400], "Ni in a cycle": [26, 29, 45, 180, 1400, 2800, 2500], "Al in a cycle": [880, 8200, 70000, 370000, 1000000, 2200000, 3700000], "Ni from the precursor alone, with no sink for its carbon": [0.05, 1.0, 9.2, 140, 1900, 3100, 3500], "the same if its residues can form solids": [0.05, 1.0, 9.4, 170, 2500, 17000, 16000], "Ni from the precursor alone, if its residues can form solids, and its carbon graphite, with no barrier": [0.05, 1.0, 8.7, 120, 1500, 8100, 15000], "atoms from AlH3(N(CH3)3) alone, in one dose after a long exposure of the clean face": [830, 8100, 70000, 370000, 1000000, 2200000, 3700000], "C left in broken ligands by its first dose": [0.067, 5.0, 5.0, 4.1, 3.4, 3.0, 1.6]}, "rev-vdW-DF2, if every adsorbate crowds every other": {"50 °C": "growth, with solid Al2O3 favoured; the co-reactant by itself, from the clean face, goes on depositing its own metal", "75 °C": "growth, off the film's composition, with solid AlN favoured; the co-reactant by itself, from the clean face, goes on depositing its own metal", "100 °C": "the cycles deposit an excess of the co-reactant's metal, off the film's composition, with solid AlN favoured; a dose converts or removes nearly all of the main solid within reach, so the amounts may depend on that assumed depth; the co-reactant by itself, from the clean face, goes on depositing its own metal", "125 °C": "unlimited growth, off the film's composition, with solid Al2O3 favoured; a dose converts or removes nearly all of the main solid within reach, so the amounts may depend on that assumed depth; the co-reactant by itself, from the clean face, goes on depositing its own metal", "150 to 175 °C": "unlimited growth, off the film's composition, with solid Al2O3 favoured; the co-reactant by itself, from the clean face, goes on depositing its own metal", "200 °C": "unlimited growth, off the film's composition, with solid Al2O3 favoured; a dose converts or removes nearly all of the main solid within reach, so the amounts may depend on that assumed depth; the co-reactant by itself, from the clean face, goes on depositing its own metal", "225 to 250 °C": "unlimited growth, off the film's composition, with solid C favoured; the co-reactant by itself, from the clean face, goes on depositing its own metal", "275 to 425 °C": "unlimited growth, off the film's composition, with solid Al2O3 favoured; the co-reactant by itself, from the clean face, goes on depositing its own metal", "450 °C": "unlimited growth, with solid Al2O3 favoured; the co-reactant by itself, from the clean face, goes on depositing its own metal", "475 to 500 °C": "unlimited growth, off the film's composition, with solid Al2O3 favoured; the co-reactant by itself, from the clean face, goes on depositing its own metal", "525 to 650 °C": "unlimited growth, off the film's composition; the co-reactant by itself, from the clean face, goes on depositing its own metal"}}, "one_simulated_cycle": {"about": "Cycle 100 of rev-vdW-DF2's simulation at 50 °C, on each nm². Only the largest amounts are given.", "doses": [{"dose": "Ni(dmap)2", "gases_given_off_less_taken_up": {"CH3N(CH3)CH2C(CH3)O(g)": 16, "H2(g)": 7.8, "Ni(dmap)2(g)": -7.8, "Hdmap(g)": 0.017, "N(CH3)3(g)": 0.0076}, "left_after_its_purge": {"Ni*": 12, "H*": 6.4, "AlH3(N(CH3)3)*": 3.3, "Ni(dmap)*": 2.5, "Al(N(CH3)3)*": 0.072}, "change_in_solids": {"Ni(s)": 7.8}}, {"dose": "AlH3(N(CH3)3)", "gases_given_off_less_taken_up": {"H2(g)": 11, "AlH3(N(CH3)3)(g)": -7.1, "N(CH3)3(g)": 7.1, "AlH2(dmap)(g)": 0.0069}, "left_after_its_purge": {"Ni*": 12, "H*": 6.5, "AlH3(N(CH3)3)*": 3.3, "Ni(dmap)*": 2.5, "Al(N(CH3)3)*": 0.059}, "change_in_solids": {"Ni(s)": -7.2, "NiAl(s)": 6.9, "Ni5Al3(s)": 0.06}}]}, "simulated_window_up_to_400_°C": {"rev-vdW-DF2": "none", "r²SCAN+rVV10": "none", "optB88-vdW": "none", "RPBE": "none", "agreement": "No functional has one.", "rev-vdW-DF2, if every adsorbate crowds every other": "none", "rev-vdW-DF2, if the steps whose tops weren't found have no barrier": "none"}}